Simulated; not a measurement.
{"formula": "C20H16Br2CuN8O8", "space_group": "P-1", "property": "effective masses", "method": {"name": "r²SCAN+rVV10 without spin–orbit coupling or phonons, as the bare bands' conductivity masses, averaged over each edge's carriers at 300 K", "program": "The DFT code and BoltzTraP2 26.3.1"}, "notes": ["A carrier's mass is the harmonic mean over directions.", "The distance to the next band is the least at one k-point, among the states within 0.1 eV of the edge.", "A density-of-states mass is that of one band with both spins which would hold as many carriers.", "The moments are held in their order, which a real crystal may have lost at 300 K. Another order, even of nearly the same energy, can halve or double a heavy mass.", "Values are capped at 50 mₑ. A heavier mass is only rough, and the interpolation's noise can make it far too light.", "Coordinates of k are in the reciprocal axes of the conventional cell.", "The remaining notes are on the crystal's structure and ground state.", "Without a U, the gap in r²SCAN+rVV10 of a compound with moments on an open d shell can be several times too narrow.", "r²SCAN+rVV10 can choose the wrong magnetic order, or give one to a crystal that really has none."], "caution": "Some of these results are doubtful; see the notes after them.", "structure": {"cell": {"a": 7.076, "b": 8.328, "c": 9.736, "alpha": 81.77, "beta": 82.57, "gamma": 88.56}, "sites": [["Cu", "1a", 0, 0, 0], ["C", "2i", 0.001, 0.3635, 0.708], ["C", "2i", 0.0833, 0.6542, 0.4044], ["C", "2i", 0.121, 0.0679, 0.2965], ["C", "2i", 0.178, 0.2661, 0.7429], ["C", "2i", 0.2661, 0.586, 0.4411], ["C", "2i", 0.2779, 0.0204, 0.3616], ["C", "2i", 0.291, 0.7724, 0.8463], ["C", "2i", 0.3013, 0.9273, 0.1613], ["C", "2i", 0.3462, 0.8477, 0.0404], ["C", "2i", 0.4609, 0.7034, 0.8778], ["O", "2i", 0.1987, 0.2382, 0.8705], ["O", "2i", 0.2838, 0.2185, 0.6434], ["O", "2i", 0.3071, 0.6272, 0.5599], ["O", "2i", 0.3735, 0.5031, 0.3695], ["N", "2i", 0.1367, 0.0098, 0.171], ["N", "2i", 0.2205, 0.8623, 0.9481], ["N", "2i", 0.3908, 0.9313, 0.2744], ["N", "2i", 0.4932, 0.7528, 0.0009], ["H", "2i", 0.0104, 0.7333, 0.4736], ["H", "2i", 0.0008, 0.139, 0.3329], ["H", "2i", 0.2191, 0.76, 0.7579], ["H", "2i", 0.3174, 0.0459, 0.4596], ["H", "2i", 0.4334, 0.5768, 0.5815], ["H", "2i", 0.3852, 0.2628, 0.9487], ["H", "2i", 0.4405, 0.3729, 0.1775], ["H", "2i", 0.5205, 0.8756, 0.2959], ["Br", "2i", 0.0877, 0.4989, 0.1608]], "relaxed_in": "r²SCAN+rVV10", "starting_structure": "a measured one from the Crystallography Open Database"}, "values": {"electron_mass_mₑ": "over 50", "electron_masses_by_direction_mₑ": {"at 9° from [101]": 48, "at 11° from [10−1]": "over 50", "at 5° from the normal to the ac plane": "over 50"}, "electron_density_of_states_mass_mₑ": 12, "effective_density_of_conduction_states_at_300_K_per_cm3": 1e+21, "conduction_bottom_at": "Γ", "distance_to_the_next_conduction_band_of_its_spin_eV": 0.57, "distance_to_the_conduction_bottom_of_the_other_spin_eV": 0.59, "hole_mass_mₑ": 5.5, "hole_masses_by_direction_mₑ": {"along [10−1]": 2.0, "at 20° from [101]": 26, "at 9° from the normal to the ac plane": "over 50"}, "hole_density_of_states_mass_mₑ": 5.8, "effective_density_of_valence_states_at_300_K_per_cm3": 3.5e+20, "valence_top_at": "zone-boundary point k = (0, 0, 0.5)", "distance_to_the_next_valence_band_of_its_spin_eV": 0.15, "distance_to_the_valence_top_of_the_other_spin_eV": 0.03}, "ground_state": {"method": "r²SCAN+rVV10", "program": "dft", "energy_above_hull_meV_per_atom": 239, "magnetic_order": "ferromagnetic", "kind_of_order_is_decided_in_this_method": false}, "notes_on_the_results": {"notes": ["Electrons, whose edge lies at Γ: 48.2 mₑ at 9° from [101], 300 at 11° from [10−1] and 1500 at 5° from the normal to the ac plane, with a harmonic mean of 120. Their density-of-states mass, that of one band with both spins which would hold as many carriers as all their valleys do, is 11.8 mₑ. At the edge's own wavevector, the next band of its spin lies 0.74 eV higher. Among the states within 0.1 eV of the edge, that vertical distance falls to about 0.57 eV. The other spin's edge lies about 0.59 eV higher.", "Holes, whose edge lies at the zone-boundary point k = (0, 0, 0.5): 1.99 mₑ along [10−1], 26.5 at 20° from [101] and 140 at 9° from the normal to the ac plane, with a harmonic mean of 5.48. Their density-of-states mass, that of one band with both spins which would hold as many carriers as all their valleys do, is 5.75 mₑ. At the edge's own wavevector, the next band of its spin lies 0.35 eV lower. Among the states within 0.1 eV of the edge, that vertical distance falls to about 0.15 eV. The other spin's edge lies about 0.03 eV lower.", "HSE06 puts the conduction bottom at zone-boundary point k = (0.5, 0, 0.5), so the electrons' masses may differ from these.", "The gap of these bands, 1.60 eV, is well under HSE06's, 2.96, but HSE06 can overstate the gaps of such compounds, so either may be the nearer.", "The remaining notes are on the crystal's structure and ground state.", "Its volume ends 6% smaller than in the measured structure from which it began. The calculation leaves out thermal and zero-point expansion.", "The magnetic order is undecided, since the lowest states are too close to rank with confidence. The spins lie 7.1 Å or more apart and hardly couple, so they would be paramagnetic at all but the lowest temperatures."], "on_the_method": {"known_error": "We have no test on magnets or on crystals of molecules or on bands as narrow as its electrons' and holes', whose masses depend strongly on the functional, and whose real carriers often hop as small polarons."}}, "run_times": {"this_property": ["r²SCAN+rVV10 single point with band energies, 5 runs (55 atoms, 96 k-points, spin-polarised): from 65 s (bands at 51 k-points) to 3.4 min (bands at 306 k-points) on 16 vCPUs, summing to 11 min.", "BoltzTraP2, band interpolation and Boltzmann transport (55 atoms, 6 bands, 566 irreducible k-points): 5 s on 4 vCPUs (AMD EPYC).", "Together these used 3.0 vCPU-hours."]}}